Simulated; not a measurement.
{"formula": "YBiF6", "space_group": "Fm-3m", "property": "band gap under pressure", "method": {"name": "r²SCAN, from cells of slightly less and more volume with the shape and atoms relaxed, at 0 K", "program": "dft", "known_error": "In our tests of r²SCAN on nine mostly stiff crystals without moments, the gap's dE/d ln V was on average 1.0 eV from the measured one and its dE/dP 7 meV per GPa, though a soft crystal's error per GPa can be many times that."}, "notes": ["The slopes leave out spin–orbit coupling, which can change them.", "The remaining notes are on the crystal's structure and ground state.", "Without spin–orbit coupling, the gap in r²SCAN of a compound of Pb, Bi or Po can be far wider than the real one, as it is in PbTe and Bi₂Te₃.", "With spin–orbit coupling a gap in r²SCAN is usually too narrow, so it needn't be nearer the real one than the gap without."], "caution": "Some of these results are doubtful; see the notes after them.", "structure": {"cell": {"a": 8.882}, "sites": [["Y", "4a", 0, 0, 0], ["Bi", "4b", 0.5, 0.5, 0.5], ["F", "24e", 0.245, 0, 0]], "relaxed_in": "r²SCAN", "starting_structure": "a calculated one from the Alexandria database"}, "values": {"gap_slope_with_pressure_meV_per_GPa": null, "gap_slope_with_log_volume_eV": null, "least_direct_gap_slope_with_log_volume_eV": null, "hydrostatic_bulk_modulus_GPa": 73.2}, "ground_state": {"method": "r²SCAN", "program": "dft", "energy_above_hull_meV_per_atom": 117, "band_gap_eV": 6.04, "band_gap_with_spin_orbit_eV": 4.78, "magnetic_order": "none"}, "notes_on_the_results": {"notes": ["With 2% less and more volume (steps of 0.02 in ln V), and the shape and atoms relaxed, the pressure changes by +1.53 and −1.40 GPa, which is a bulk modulus of 73.2 GPa.", "The r²SCAN gap changes by −18 meV when squeezed and by +4 meV when stretched. Those make no single slope. The squeezed side alone gives a dE/d ln V of 0.88 eV and the stretched side 0.19, and neither counts as a result.", "The least direct gap changes by −17 meV when squeezed and by +4 meV when stretched. Those make no single slope. The squeezed side alone gives a dE/d ln V of 0.87 eV and the stretched side 0.21, and neither counts as a result.", "Its elastic constants didn't settle whether the structure is mechanically stable, and these results are for it with its symmetry kept.", "The remaining notes are on the crystal's structure and ground state.", "The crystal's relaxation began in space group R-3 with 8 atoms in the primitive cell, and ended within 0.03 Å of the higher symmetry of space group Fm-3m."]}, "run_times": {"this_property": ["r²SCAN relaxation in a fixed cell, 5 runs (8 atoms, 6×6×6 k-mesh): from 5 s (1 step) to 8 s (3 steps) on 16 vCPUs (AMD EPYC), summing to 31 s.", "r²SCAN single point with band energies, 3 runs (8 atoms, 4×4×4 k-mesh, bands at 43 k-points): 8 to 9 s each on 4 vCPUs (AMD EPYC), summing to 25 s.", "Together these used 9.9 vCPU-minutes."]}}